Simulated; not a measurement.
{"formula": "WTe3O12", "space_group": "P2", "property": "spin–orbit splittings at the band edges", "method": {"name": "r²SCAN with spin–orbit coupling", "program": "dft", "known_error": "In our tests on 11 semiconductors with no atom heavier than tellurium, r²SCAN's split-off energies were typically 5% under the measured ones (in Carrier and Wei, arXiv:cond-mat/0403409), while its gaps are usually too narrow, and its spin splittings have had only one test against measurement (Sakano et al., arXiv:1205.3005)."}, "notes": ["The bands, and so the gap, were made self-consistent with spin–orbit coupling, with no atom moved.", "Coordinates of k are in the reciprocal axes of the conventional cell.", "The remaining notes are on the crystal's structure and ground state.", "The gap in r²SCAN is typically 20 to 30% too narrow, by our tests."], "values": {"r²SCAN_gap_without_the_coupling_eV": 2.48, "r²SCAN_gap_with_the_coupling_eV": 2.48, "valence_top_at": "zone-boundary point k = (0, 0, 0.5)", "conduction_bottom_at": "Γ", "valence_spin_splitting_meV": 0, "valence_spin_splitting_coefficient_α_eV_Å": "under 0.05", "conduction_spin_splitting_meV": 0, "conduction_spin_splitting_coefficient_α_eV_Å": 0.09}, "structure": {"cell": {"a": 4.89, "b": 8.403, "c": 5.17, "beta": 92.93}, "sites": [["W", "1a", 0, 0, 0], ["Te", "1b", 0, 0.1882, 0.5], ["Te", "1c", 0.5, 0.6809, 0], ["Te", "1d", 0.5, 0.4995, 0.5], ["O", "2e", 0.2027, 0.1638, 0.1957], ["O", "2e", 0.2094, 0.0283, 0.696], ["O", "2e", 0.2535, 0.3472, 0.6345], ["O", "2e", 0.2573, 0.8445, 0.1041], ["O", "2e", 0.285, 0.5204, 0.177], ["O", "2e", 0.2918, 0.6657, 0.675]], "relaxed_in": "r²SCAN", "starting_structure": "a calculated one from the Alexandria database"}, "ground_state": {"method": "r²SCAN", "program": "dft", "energy_above_hull_meV_per_atom": 73, "magnetic_order": "none"}, "notes_on_the_results": {"notes": ["Without the coupling, neither edge is a threefold level that lies clear of the other bands, so no split-off energy is given.", "Spins at the valence edge: the band's two branches lie within 1 meV of each other. Near the zone-boundary point k = (0, 0, 0.5) they have no splitting that is linear in k, or one with a coefficient under 0.05 eV Å. The fit gives about 0.028, which is too small to be resolved here.", "Spins at the conduction edge: the band's two branches lie within 1 meV of each other. Near Γ they part by 2αk, with a linear coefficient α of 0.09 eV Å along [2 0 −1], 0.06 along [0 1 0], and next to nothing at right angles to both. The spins mix Rashba's pattern with a radial one. Their component along any one axis makes up at most 68% of their squared length, with each direction of k weighted by its splitting squared. Rashba's pattern makes up 23% of the spins' squared length, with the same weights.", "The remaining notes are on the crystal's structure and ground state.", "Another structure of this formula, one from the Materials Project in space group P-1, lies 62 meV per atom below the crystal."]}, "run_times": {"this_property": ["r²SCAN+SOC single point with band energies (16 atoms, 48 k-points, with a search for the band edges over many further k-points): 59 s on 16 vCPUs (AMD EPYC)."]}}